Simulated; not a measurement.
{"formula": "Mn2RhTe6", "space_group": "P-31m", "property": "relaxed structure and formation energy", "method": {"name": "r²SCAN+rVV10", "program": "dft", "known_error": "On layered crystals in our tests, it missed measured formation enthalpies by 0.08 eV per atom and volumes by 1.9% on average. Its competing phases and elements may have used one too. Put on one zero, their energies agreed within 0.13 meV per atom in nine of ten, but about one magnetic run in fifty ended in another state."}, "notes": ["A learned potential took the relaxation's first steps, and DFT finished it. No distortion of lower symmetry was looked for, except any that an order of spins or orbitals brings, so the crystal may be unstable against one.", "The values with spin–orbit coupling rest on a further run, with no atom moved and the spins started along c. All the others leave it out.", "The hull is built from a list of measured and predicted phases of these elements, in the same method. Most of those were relaxed by a learned potential and then loosely by DFT, which in a few left the potential's cell as it was.", "In our tests the cohesive energies of 22 transition metals missed by 0.4 eV per atom on average, and a compound carries its elements' errors in proportion.", "The states at the Fermi level are averaged over about 0.1 eV.", "The formation energy is relative to antiferromagnetic δ-Mn (lower in r²SCAN+rVV10 than its usual form), fcc Rh and trigonal Te.", "Our list of phases has no other structure of this formula, so none was compared.", "r²SCAN+rVV10 can give a metal moments that are too large, or that the real one lacks, and can choose the wrong order."], "structure": {"cell": {"a": 6.844, "c": 5.699}, "sites": [["Mn", "2c", "1/3", "2/3", 0], ["Rh", "1a", 0, 0, 0], ["Te", "6k", 0.3286, 0, 0.2497]], "relaxed_in": "r²SCAN+rVV10", "before_relaxation": {"source": "a calculated one from the Alexandria database", "space_group": "P-31m", "cell": {"a": 6.782, "c": 5.85}, "sites": [["Mn", "2c", "1/3", "2/3", 0], ["Rh", "1a", 0, 0, 0], ["Te", "6k", 0.332, 0, 0.2487]]}}, "values": {"formation_energy_eV_per_atom": -0.408, "energy_above_hull_meV_per_atom": 26, "cohesive_energy_eV_per_atom": 3.49, "band_gap_eV": 0.0, "states_at_fermi_level_per_eV_per_atom": 0.25, "unenhanced_sommerfeld_coefficient_mJ_per_K2_per_mol_of_atoms": 0.59, "density_g_per_cm3": 7.03, "volume_Å3_per_atom": 25.69, "magnetic_order": "antiferromagnetic", "kind_of_order_is_decided_in_this_method": true, "net_moment_μB_per_formula_unit": 0.0, "formation_energy_with_spin_orbit_eV_per_atom": -0.408, "band_gap_with_spin_orbit_eV": 0.0, "states_at_fermi_level_with_spin_orbit_per_eV_per_atom": 0.23, "dimensions_of_bonding": 2, "is_polar": false, "nearest_neighbours_Å": {"Rh–Te": 2.66, "Mn–Te": 2.7}, "neighbours": {"Mn": "6 Te at 2.70 Å [MnTe₆ octahedron, angles 84 to 95°]", "Rh": "6 Te at 2.66 Å [RhTe₆ octahedron, angles 86 to 94°]", "Te": "1 Rh at 2.66 Å and 2 Mn at 2.70 Å"}, "shortest_distances_of_other_pairs_Å": {"Mn–Mn": 3.95, "Mn–Rh": 3.95}, "lowest_mixture_of_other_formulas": [{"formula": "MnTe2", "space_group": "P-3m1", "share_of_atoms": 0.444, "formation_energy_eV_per_atom": -0.41, "structure_is_by_analogy": true}, {"formula": "Rh3Te8", "space_group": "R-3", "share_of_atoms": 0.407, "formation_energy_eV_per_atom": -0.411, "structure_is_from": "the Materials Project"}, {"formula": "MnTe", "space_group": "P4/nmm", "share_of_atoms": 0.148, "formation_energy_eV_per_atom": -0.568, "structure_is_from": "our own calculations"}], "energy_above_that_mixture_meV_per_atom": 26}, "notes_on_the_results": {"notes": ["Through its 6 Te, Mn shares edges with 3 Mn and 3 Rh. Through its 6 Te, Rh shares edges with 6 Mn.", "The strongest bonds, judged by their lengths, form layers, and the shortest contact between those is Te–Te at 3.63 Å.", "The MnTe₂ in the mixture lies 5 meV per atom below a measured form, which is in space group Pa-3 (COD 1011352).", "The MnTe in the mixture lies 12 meV per atom below its usual form, which is in space group P6_3/mmc (COD 1537607).", "The relaxed crystal is itself among the listed phases, one from Alexandria.", "Its electrons could fill whole bands, but these overlap the next by at least 0.74 eV."]}, "run_times": {"relaxation_and_ground_state": ["The learned potential PET-OMat, first guess at the structure, which DFT may not use (9 atoms): 10 s on 4 vCPUs (AMD EPYC).", "r²SCAN+rVV10 single point (9 atoms, 4×4×4 k-mesh, spin-polarised): 13 s on 4 vCPUs (AMD EPYC).", "r²SCAN+rVV10 single point, 9 runs (spin-polarised, light settings): from 8 s (9 atoms, 252 k-points) to 28 s (18 atoms, 144 k-points) on 16 vCPUs (AMD EPYC), summing to 2.6 min.", "r²SCAN+rVV10 relaxation, 5 runs (spin-polarised): from 22 s (9 atoms, 576 k-points, 3 steps) to 32 s (18 atoms, 144 k-points, 7 steps) on 16 vCPUs (AMD EPYC), summing to 2.3 min.", "r²SCAN+rVV10 single point with band energies (18 atoms, 320 k-points, bands at 72 k-points, spin-polarised): 41 s on 16 vCPUs (AMD EPYC).", "r²SCAN+rVV10 single point with density of states (18 atoms, 48 k-points, 384-point k-mesh for the density of states, spin-polarised): 21 s on 16 vCPUs (AMD EPYC).", "r²SCAN+rVV10+SOC single point with density of states (18 atoms, 48 k-points, 384-point k-mesh for the density of states): 7.2 min on 16 vCPUs (AMD EPYC).", "Together these used 3.5 vCPU-hours."]}}